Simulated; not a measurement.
{"property": "XPS core-level shifts at a defect", "host": "hafnon, HfSiO₄", "formula": "HfSiO4", "space_group": "I4_1/amd", "defect": "Al on a site of Si next to Al on a site of Si", "symbol": "Al_Si–Al_Si(0)", "charge": 0, "series": ["Core-level shifts of Al in hafnon, HfSiO₄", "Core-level shifts of the host's atoms around a guest on a site of Si next to Al on a site of Si in hafnon, HfSiO₄"], "method": "Every value is calculated by DFT, and not measured, in the plane-wave PAW program VASP 6.6.1. The cell has 180 sites, on a lattice from r²SCAN in our DFT code, with one mean-value k-point, a cutoff of 410 eV and the PAW files Al_GW, Hf_sv_GW, O and Si_GW. The start is the lowest state of this charge in an earlier search of many sites, shapes and spins, in r²SCAN and HSE06. Its relaxation is in the meta-GGA r²SCAN, as a closed shell. That state's bonds, charges and core levels are used to choose at most three atoms, within 5.5 Å of the defect. On that structure, r²SCAN, the screened hybrid HSE06 and the GGA PBEsol give each one's binding energy as the difference of two total energies (ΔSCF), without and with a whole core hole. Its electron leaves the cell, the valence electrons relax, and the atoms and the other core electrons are held. The hole has no spin, and there is no spin–orbit coupling. Such an energy holds a constant of the PAW file, so only its shift is given, from a reference in the same supercell. Our own code aligns each cell with the perfect one by its far atoms' core levels, and takes out the potential of a charged defect's images, as Kumagai and Oba's point charges (Phys. Rev. B 89, 195205) in the crystal's calculated static permittivity. Bader charges are from critic2, with the smooth valence density summed in the whole density's basins, so they can differ from all-electron ones. The warm-ups start from neutral atoms' density, which in a charged cell draws a harmless warning from VASP's mixer (BRMIX).", "definitions": "A positive shift is to a higher binding energy. It's that between two peaks of one sample, with one Fermi level, in the limit of few defects. A defect that moves the Fermi level also moves all the peaks together, which isn't counted. A charged defect's own potential is counted, with no screening by free carriers or by a nearby defect of the other sign. The initial-state part is from the Kohn–Sham core level in the ground state, and the screening part is the rest, which is negative where the electrons screen the hole better than at the reference. The final state is the one that an SCF with a closed shell reached, and there are no satellites, widths or intensities. Few atoms lie beside a dilute defect, so a shift doesn't show that its peak could be seen. A small v is a vacancy.", "lab_check": "This method missed its lab check, whose mark was a mean miss of 25%. On 36 shifts of a host's atom with one or two known bonds changed, r²SCAN's mean miss was 0.63 eV, or 56% of the measured shifts' mean size (59% in HSE06 and 52% in PBEsol). Of the 34 that were measured at 0.3 eV or more, it gave 33 the right sign and 1 almost no shift, but it gave the smaller shift of Si–H in silicon the wrong sign. All are lines of O, C, Si, Ge or As, so no metal's line was checked, and none was measured at a lone defect in a bulk crystal. They are of the same bond at a surface, at an interface or in a film, where its strain, screening and charge differ. Our shift was too large in 13 of the 14 where our defect was charged (mostly O–H), and too small in 15 of the 22 where it was neutral. On 6 shifts between two forms of a guest, mostly in heavily doped or implanted samples, r²SCAN's mean miss was 2.55 eV (89%), with every sign right. Most of that miss is from two shifts in SiO₂ between forms of opposite charge, which it made about 2.5 times too large.", "known_error": "In our tests in r²SCAN, a cell about twice as large moved 35 shifts at 16 charged defects by a mean 0.02 eV (1.5% of their mean size) and at most 0.08, and 12 shifts at 6 neutral ones by a mean 0.04 eV (6%) and at most 0.15, at a deep defect in silicon. A cutoff of 600 eV with harder PAW files for the light elements moved 20 shifts by a mean 0.01 eV (0.7%). Like atoms' core levels in the perfect cells differ by up to 0.04 eV, and mostly by under 0.01, so a shift of under 0.1 eV means little. Searching 61 defects again, with three times the random moves, found a lower state at 7 of their 183 stable charges (4%).", "notes": ["In our tests on a few gas molecules, the frozen core of this PAW file for Al put two Al 2p shifts a mean 0.15 eV (12%) off all-electron ΔSCF's in PySCF.", "In our tests on a few gas molecules, this PAW file for Hf, with its frozen core, made Hf 4f shifts from the HfO₂ molecule's line about 0.3 eV (19%) larger than all-electron ΔSCF's in PySCF."], "lines": [{"line": "Al 2p", "atom": "Al1", "which": "the defect's own Al", "neighbours_in_r²SCAN": "4 O at 1.70 to 1.86 Å", "Bader_charge_in_r²SCAN_e": 2.46, "against": "the line of Al_Si(-1) in the same crystal", "shift_eV": {"r²SCAN": 1.04, "HSE06": 1.07, "PBEsol": 0.98}, "agreement_between_methods": "The three methods agree on the sign. They span 0.09 eV, or 9% of their mean size.", "parts_in_r²SCAN_eV": {"initial_state": 1.03, "screening": 0.01}, "alignment_and_images_included_in_r²SCAN_eV": 0.27, "reference_sites_in_r²SCAN": [{"neighbours": "4 O at 1.72 Å", "Bader_charge_e": 2.46}]}, {"line": "O 1s", "atom": "O9", "which": "the O whose bonds the defect changes most, or one of several such, which is on or near a site of its own, 1.9 Å from the nearest part of the defect", "neighbours_in_r²SCAN": "1 O at 1.49 Å, 1 Al at 1.85 Å and 1 Hf at 2.12 Å", "Bader_charge_in_r²SCAN_e": -0.79, "against": "the line of O in the perfect crystal", "note": "With the hole the lowest empty level lies only 0.07 eV in r²SCAN and 0.07 eV in PBEsol above the highest filled one, at this k-point, and the far atoms feel only part of the charge that they do of a hole in the perfect crystal (74% in r²SCAN and 52% in PBEsol). So some charge may have fallen towards that hole, or another final state may lie close by, and this shift is less sure.", "shift_eV": {"r²SCAN": 2.37, "HSE06": 2.69, "PBEsol": 2.17}, "agreement_between_methods": "The three methods agree on the sign. They span 0.52 eV, or 22% of their mean size.", "parts_in_r²SCAN_eV": {"initial_state": 2.77, "screening": -0.4}, "alignment_and_images_included_in_r²SCAN_eV": -0.01, "reference_sites_in_r²SCAN": [{"neighbours": "1 Si at 1.62 Å and 2 Hf at 2.12 to 2.26 Å", "Bader_charge_e": -1.48}]}, {"line": "Hf 4f", "atom": "Hf15", "which": "the Hf whose bonds the defect changes most, or one of several such, which is on or near a site of its own, 3.2 Å from the nearest part of the defect", "neighbours_in_r²SCAN": "7 O at 2.04 to 2.19 Å", "Bader_charge_in_r²SCAN_e": 2.71, "against": "the line of Hf in the perfect crystal", "shift_eV": {"r²SCAN": 0.05, "HSE06": 0.06, "PBEsol": 0.06}, "agreement_between_methods": "The three methods agree that it's within 0.1 eV of zero. They span 0.01 eV.", "parts_in_r²SCAN_eV": {"initial_state": 0.02, "screening": 0.03}, "alignment_and_images_included_in_r²SCAN_eV": -0.01, "reference_sites_in_r²SCAN": [{"neighbours": "8 O at 2.12 to 2.26 Å", "Bader_charge_e": 2.74}]}], "structure_in_r²SCAN": {"shape": "One Al lies on a 4-fold site of Si, with 4 O at 1.70 to 1.86 Å. One Al lies on a 4-fold site of Si, with 4 O at 1.69 to 1.85 Å. Those two atoms are 3.52 Å apart. Of the host's other atoms, these have drawn together: O–O from 2.83 to 1.49 Å. Of the host's other atoms, these have drawn apart: O–Hf from 2.26 to 3.14 Å.", "largest_force_eV_per_Å": 0.02, "triplet_above_the_closed_shell_at_this_structure_and_k_point_eV": 3.4, "nearest_and_most_shifted_atoms": {"columns": "atom, x, y and z (Å from the defect's middle), Bader charge (e), and initial-state shift (eV; Al 2p, Hf 4f and O 1s) from its own site in the perfect crystal, or for one of the defect's own atoms from its reference", "rows": ["Al1 -0.129 -1.602 0.714 +2.46 +1.03", "Al2 0.129 1.602 -0.714 +2.46 +1.01", "O3 1.344 1.713 0.456 -1.42 -0.87", "O4 -0.024 -0.402 1.910 -1.43 -0.81", "O5 -1.240 -1.799 -0.562 -1.44 -0.54", "O6 -1.194 1.563 0.358 -1.44 -0.79", "O7 0.093 -2.913 1.794 -1.43 -0.67", "O8 0.059 2.663 -2.058 -1.45 -0.19", "O9 0.561 -0.066 -1.398 -0.79 +2.77", "O10 1.167 -1.106 -0.517 -0.80 +2.96", "Hf11 0.055 1.611 2.231 +2.72 -0.55", "Hf12 0.045 -1.663 3.662 +2.73 -0.27", "Hf13 -0.053 -1.831 -2.392 +2.69 -0.01", "O14 -2.049 -1.709 3.264 -1.48 -0.07", "Hf15 0.058 1.716 -3.936 +2.71 +0.02", "O16 0.022 3.711 1.798 -1.48 -0.17"]}, "references": {"Al_Si(-1)": "One Al lies on a 4-fold site of Si, with 4 O at 1.72 Å."}, "primitive_cell_Å": ["3.2906 3.2906 2.9854", "-3.2906 -3.2906 2.9854", "3.2906 -3.2906 -2.9854"], "supercell_matrix": [[3, 1, 1], [-1, 0, 2], [-2, -3, -2]], "nearest_image_Å": 13.7}, "run_times": ["r²SCAN relaxation in VASP, with core levels and a triplet's single point, 2 runs (180 atoms): 1,687 to 1,694 s each on 16 vCPUs (AMD EPYC).", "r²SCAN relaxation of the perfect cell in VASP, with core levels (180 atoms): 632 s on 16 vCPUs (AMD EPYC).", "r²SCAN single point in VASP, and its Bader charges in critic2, 3 runs (180 atoms): 377 to 461 s each on 16 vCPUs (AMD EPYC, Intel Xeon).", "r²SCAN single points without a core hole and with each, in VASP, from a semilocal warm-up, 4 runs (180 atoms): 908 to 2,126 s each on 16 vCPUs (AMD EPYC).", "HSE06 single point without a core hole, in VASP, from a semilocal warm-up, 3 runs (180 atoms): 1,890 to 2,858 s each on 16 vCPUs (AMD EPYC).", "HSE06 single point with a core hole, in VASP, from a semilocal warm-up, 6 runs (180 atoms): 1,685 to 2,711 s each on 16 vCPUs (AMD EPYC, Intel Xeon).", "PBEsol single points without a core hole and with each, in VASP, from a semilocal warm-up, 4 runs (180 atoms): 298 to 1,481 s each on 16 vCPUs (AMD EPYC).", "PBEsol single point without a core hole, in VASP, from a semilocal warm-up (180 atoms): 259 s on 16 vCPUs (AMD EPYC)."]}